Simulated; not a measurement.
{"material": "amorphous B₃₈C₃₁N₂₀H₁₁ at 3.148 g/cm³", "nominal_atomic_percent": {"B": 38.0, "C": 31.0, "H": 11.0, "N": 20.0}, "how_its_cells_were_made": "Learned potentials (NEPs) cooled 6 melts of about 109 atoms (starting temperature 4000 K) at 35 to 140 K/ps, at the stated density. Of several coolings of each, the amorphous one of lowest energy was annealed by the learned potential PET-MAD. The amorphous ones were 6 from NEP89. VASP, in r²SCAN+rVV10 without spin, then relaxed each glass's atoms at 0 K. Springs hindered gas molecules from forming while it was hot. The density is an input. So fast a quench leaves far more dangling bonds than a real film has, and the composition may really crystallise or unmix.", "cell": "Number 3 of 6. One cell's values scatter about the glass's.", "atoms_in_the_cell": {"B": 42, "C": 34, "H": 12, "N": 22}, "structure": {"method": "A learned potential's quench, last relaxed in r²SCAN+rVV10 by our DFT code.", "cubic_cell_side_angstrom": 8.545, "positions_angstrom": {"B": [[2.8, 8.31, 2.88], [6.62, 8.46, 2.62], [1.29, 8.34, 7.23], [6.51, 4.54, 0.71], [6.08, 5.67, 8.1], [8.19, 1.43, 3.38], [7.2, 0.69, 0.35], [1.3, 0.25, 1.02], [4.78, 7.63, 3.07], [4.48, 2.76, 0.6], [0.37, 2.12, 2.02], [4.03, 7.07, 0.95], [3.34, 4.74, 1.22], [5.4, 3.23, 7.01], [6.67, 2.43, 1.92], [4.85, 4.57, 7.79], [6.45, 5.74, 5.37], [6.72, 6.55, 1.74], [3.0, 7.8, 5.45], [6.66, 2.6, 8.17], [8.19, 7.94, 5.13], [4.28, 3.99, 4.88], [2.24, 1.7, 6.13], [4.96, 2.47, 3.16], [1.01, 7.83, 3.8], [8.45, 3.55, 6.66], [3.74, 0.33, 7.45], [2.41, 3.67, 7.92], [4.9, 1.5, 5.48], [2.97, 5.86, 3.92], [4.79, 0.86, 1.29], [2.9, 2.0, 2.37], [8.34, 7.33, 7.79], [3.52, 5.73, 6.43], [1.85, 4.18, 5.54], [7.64, 4.37, 2.67], [0.57, 1.58, 5.48], [0.61, 1.96, 8.11], [8.33, 5.79, 6.2], [5.07, 4.99, 2.82], [6.29, 7.66, 5.07], [0.24, 7.29, 1.66]], "C": [[7.64, 7.34, 2.66], [8.08, 6.92, 3.99], [5.76, 1.61, 7.6], [8.02, 2.65, 5.57], [1.16, 3.99, 4.14], [2.34, 4.02, 2.12], [2.27, 8.3, 8.45], [5.71, 8.51, 3.87], [8.28, 4.43, 3.98], [7.32, 3.28, 4.45], [6.78, 2.17, 3.57], [8.03, 3.15, 7.97], [4.56, 6.23, 3.57], [5.49, 1.4, 4.06], [6.31, 7.03, 0.34], [1.85, 7.19, 6.35], [2.35, 6.15, 7.37], [0.1, 1.08, 0.75], [1.79, 2.71, 1.66], [4.25, 6.94, 5.93], [4.53, 1.36, 8.33], [8.03, 4.12, 0.51], [6.15, 8.19, 6.68], [1.49, 4.95, 7.76], [4.78, 7.65, 7.12], [7.86, 5.65, 4.68], [0.38, 7.28, 6.35], [7.01, 8.0, 7.95], [5.0, 6.87, 8.36], [2.45, 6.88, 0.04], [2.86, 6.17, 1.17], [2.06, 4.71, 3.22], [0.57, 5.17, 0.4], [5.2, 6.35, 4.94]], "H": [[6.84, 4.49, 6.78], [1.79, 1.21, 3.69], [6.47, 3.81, 4.82], [1.16, 2.97, 3.8], [1.14, 5.04, 1.3], [2.6, 1.84, 0.01], [4.49, 4.88, 1.72], [1.71, 1.95, 5.0], [7.28, 1.93, 5.98], [3.46, 3.13, 6.35], [4.53, 5.08, 6.74], [2.37, 6.43, 2.07]], "N": [[5.98, 1.01, 6.4], [2.45, 3.11, 6.5], [3.39, 0.77, 5.96], [3.76, 3.97, 0.04], [1.89, 2.56, 0.18], [4.07, 8.18, 1.91], [1.36, 8.02, 2.29], [4.8, 2.98, 5.81], [0.22, 0.55, 4.44], [0.24, 6.58, 0.41], [6.87, 5.51, 6.79], [5.93, 3.15, 0.82], [2.45, 7.4, 4.09], [3.14, 4.96, 5.21], [4.23, 2.14, 1.93], [6.49, 5.14, 2.13], [7.99, 3.29, 1.78], [1.0, 1.17, 6.84], [4.78, 3.82, 3.6], [2.74, 1.13, 3.42], [6.31, 0.85, 1.54], [0.78, 4.72, 6.53]]}}, "density": {"method": "It's an input.", "g_per_cm3": 3.15}, "pressure": {"method": "The static pressure at that density, in r²SCAN+rVV10 by our DFT code.", "known_error": "It was within 1.5 GPa of VASP's in 19 films. It depends on the quench, and isn't a prediction of a deposited film's stress.", "caution": "Some of these results are doubtful; see the notes after them.", "gpa": 41.6, "notes_on_the_results": {"caution": ["At this density the quenched network is strongly compressed, so the values below aren't those of a film that is free of stress."]}}, "thermal_conductivity": {"method": "Calculated by the harmonic theory of Allen and Feldman, in r²SCAN+rVV10 without spin, by our plane-wave PAW DFT code. That relaxed the cell's atoms again at its volume, to 0.003 eV/Å, and found its force constants by perturbation theory, at 500 eV and the k-point (¼, ¼, ¼). They were interpolated to 4×4×4 wavevectors, with the long-ranged forces of the Born charges. A mode's diffusivity sums its couplings to the others by the heat flux, and we gave that sum's delta function a Gaussian's standard deviation of 2.7 meV, which is four spacings of the lower half of the modes. The modes have Bose–Einstein statistics, and the structure is frozen at every temperature. Anharmonicity, the long free paths of sound waves, any electrons' heat and a film's interfaces are left out.", "known_error": "It failed its check, and can read far too low. For 17 films of silicon nitride, silicon and carbon at room temperature, it gave a median 0.7 of the measured value, and 0.4 to 1.0 for eight in ten. It told them apart no better than one constant does. Hydrogenated silicon came out at a third of the measured value, and a bulk diamond-like carbon at under a tenth. Three carbon films read 0.8 to 1.5 at room temperature, and 0.4 to 0.9 at 100 K.", "cautions": ["Some of these results are doubtful; see the notes after them."], "at_300_k_w_per_m_k": 2.13, "along_x_y_and_z_at_300_k_w_per_m_k": [1.91, 2.1, 2.38], "by_temperature_w_per_m_k": {"100 K": 0.482, "150 K": 0.936, "200 K": 1.39, "250 K": 1.79, "300 K": 2.13, "400 K": 2.64, "500 K": 2.97, "600 K": 3.19}, "notes_on_the_results": {"cautions": ["In this cell, halving or doubling the Gaussian changes the value at 300 K by 14%.", "In this cell, halving or doubling the Gaussian changes the value at 100 K by 42%."]}}, "dielectric_response": {"method": "Perturbation theory in r²SCAN+rVV10 by our DFT code, on a shifted 2×2×2 mesh, with the ions' part from the harmonic modes at Γ. One soft mode can dominate that part in a cell.", "known_error": "These weren't checked against measurements, and defect levels in a quenched cell's gap can inflate them. In 16 cells the electronic constant was a median 7% above that of a method in VASP, and the static one 11%.", "electronic_dielectric_constant": 7.52, "static_dielectric_constant": 11.3, "mean_born_charges_e": {"B": 1.62, "C": -0.69, "H": 0.14, "N": -2.1}}, "run_times": ["r²SCAN+rVV10 relaxation, perturbation theory with a field and Allen–Feldman sums in our DFT code (110 atoms): 377 s on 16 vCPUs (AMD EPYC)."]}